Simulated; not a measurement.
{"formula": "CaGe(PO4)2", "space_group": "C2/c", "property": "Seebeck coefficient against doping and temperature", "of": {"carriers": "electrons"}, "method": {"name": "Boltzmann equation at a constant relaxation time, on HSE06's bands with spin–orbit coupling, as our own script fitted them to its levels and r²SCAN's", "program": "The DFT code and BoltzTraP2 26.3.1"}, "notes": ["BoltzTraP2 interpolated the bands from 186 k-points that symmetry leaves distinct, and misses further points near the edges by about 2 meV.", "Each mass is that of one parabolic band with as many electrons and the same conductivity or Seebeck coefficient.", "The values without an axis are for grains of all orientations side by side. In so low a symmetry the axes are the conductivity's principal ones, which are found anew at each doping and temperature.", "While one sign of carrier conducts, the coefficient depends on how the relaxation time changes with energy, and not on its length. The second set of values has scattering in proportion to the density of states, which in doped crystals missed measurements by more, nearly always falling short, and sometimes had the wrong sign.", "Doping only moves the Fermi level in the static crystal's bands, which is crude at 10²¹ per cm³. Phonon drag and polarons are left out, and whether the crystal can be so doped or so heated isn't calculated.", "The remaining notes are on the crystal's structure and ground state.", "The gap in r²SCAN is typically 20 to 30% too narrow, by our tests."], "caution": "Some of these results are doubtful; see the notes after them.", "structure": {"cell": {"a": 15.698, "b": 5.082, "c": 7.781, "beta": 116.88}, "sites": [["Ca", "4e", 0, 0.6701, 0.25], ["Ge", "4c", 0.25, 0.25, 0], ["P", "8f", 0.1423, 0.2364, 0.256], ["O", "8f", 0.0444, 0.2777, 0.0925], ["O", "8f", 0.1432, 0.0296, 0.8577], ["O", "8f", 0.1611, 0.4659, 0.4027], ["O", "8f", 0.2258, 0.2289, 0.2067]], "relaxed_in": "r²SCAN", "starting_structure": "a measured one from the Crystallography Open Database"}, "values": {"net_doping_per_cm3": [1e+18, 1e+19, 1e+20, 1e+21], "seebeck_coefficient_microvolt_per_K": {"300 K": [-443, -250, -93, -51], "600 K": [-547, -351, -175, -91], "900 K": [-629, -432, -248, -122]}, "seebeck_coefficient_with_scattering_by_density_of_states_microvolt_per_K": {"300 K": [-389, -199, -53, 24], "600 K": [-477, -281, -100, 13], "900 K": [-536, -338, -149, -21]}, "seebeck_coefficient_by_axis_microvolt_per_K": {"best conducting": {"300 K": [-446, -254, -98, -68], "600 K": [-563, -367, -196, -118], "900 K": [-660, -464, -281, -151]}, "second": {"300 K": [-441, -248, -89, -18], "600 K": [-532, -335, -153, -33], "900 K": [-591, -393, -204, -50]}, "third": {"300 K": [-439, -246, -87, -17], "600 K": [-531, -335, -153, -25], "900 K": [-588, -391, -200, -43]}}, "conductivity_over_relaxation_time_1e18_per_ohm_m_s": {"300 K": [0.041, 0.41, 3.8, 22], "600 K": [0.036, 0.36, 3.3, 20], "900 K": [0.029, 0.29, 2.7, 19]}, "conductivity_over_relaxation_time_by_axis_1e18_per_ohm_m_s": {"best conducting": {"300 K": [0.057, 0.57, 5.5, 43], "600 K": [0.054, 0.54, 5.2, 42], "900 K": [0.049, 0.49, 4.7, 41]}, "second": {"300 K": [0.034, 0.34, 3.1, 13], "600 K": [0.029, 0.28, 2.5, 10], "900 K": [0.021, 0.2, 1.8, 8.6]}, "third": {"300 K": [0.031, 0.31, 2.8, 8.8], "600 K": [0.026, 0.26, 2.3, 8.1], "900 K": [0.019, 0.18, 1.6, 6.9]}}, "fermi_level_above_the_conduction_band_bottom_eV": {"300 K": [-0.07, 0.0, 0.1, 0.32], "600 K": [-0.2, -0.08, 0.07, 0.29], "900 K": [-0.36, -0.18, 0.01, 0.26]}, "conductivity_mass_in_electron_masses": {"300 K": [0.69, 0.69, 0.75, 1.3], "600 K": [0.78, 0.78, 0.85, 1.4], "900 K": [0.96, 0.97, 1.0, 1.5]}, "seebeck_mass_in_electron_masses": {"300 K": [0.68, 0.68, 0.71, 1.7], "600 K": [0.76, 0.76, 0.83, 1.6], "900 K": [0.95, 0.96, 1.0, 1.5]}, "highest_power_factor_over_relaxation_time_1e10_W_per_m_K2_s": {"300 K": 5.7, "600 K": 17, "900 K": 28}, "doping_at_that_power_factor_per_cm3": {"300 K": 1e+21, "600 K": 1e+21, "900 K": 1e+21}, "seebeck_coefficient_at_that_power_factor_microvolt_per_K": {"300 K": -51, "600 K": -91, "900 K": -122}, "with_a_coefficient_of_at_least_100_microvolt_per_K": {"highest_power_factor_over_relaxation_time_1e10_W_per_m_K2_s": {"300 K": 3.4, "600 K": 15}, "doping_at_that_power_factor_per_cm3": {"300 K": 5e+19, "600 K": 7e+20}, "seebeck_coefficient_at_that_power_factor_microvolt_per_K": {"300 K": -129, "600 K": -100}}, "gap_of_these_bands_eV": 6.44}, "ground_state": {"method": "r²SCAN", "program": "dft", "energy_above_hull_meV_per_atom": 0, "magnetic_order": "none"}, "notes_on_the_results": {"notes": ["The bands are r²SCAN's, corrected by a fit to HSE06's own levels at 37 k-points. Near the edges the fit misses a point that is left out of it by about 3 meV, on average.", "The bands have a gap of 6.44 eV, against a gap of 5.24 eV in r²SCAN with spin–orbit coupling.", "Within 0.3 eV of their bottom, the conduction bands have minima at Γ (one valley), at the zone-boundary point k = (1, 0, 0) (one valley, 0.23 eV higher) and at a point near k = (0.55, 0, 0) (2 valleys, 0.30 eV higher). Here k is in the reciprocal axes of the conventional cell. Valleys with a barrier of under 15 meV between them count as one.", "The highest power factor is sought among the dopings of 10¹⁷ to 10²¹ per cm³ that give the coefficient the carriers' own sign, and leave the Fermi level within 0.5 eV of the gap. At 300, 600 and 900 K it is still rising at one of those limits. At 300 and 600 K its coefficient is under 100 μV/K in size, so the carriers' own conduction of heat would leave a poor thermoelectric."], "on_the_method": {"known_error": "In our only tests with gaps over 1 eV in r²SCAN, on three oxides and TiCoSb, whose gaps reach 2.2 eV, it fell short of all 14 measured coefficients, typically by a third."}}, "run_times": {"this_property": ["r²SCAN+SOC single point with band energies, 6 runs (24 atoms, 36 k-points): from 17 s (bands at 7 k-points) to 59 s (bands at 67 k-points) on 16 vCPUs (AMD EPYC), summing to 4.0 min.", "Gaussian-process model of a hybrid's correction to the bands, 3 runs: 1 to 2 s each on 4 vCPUs (AMD EPYC), summing to 5 s.", "HSE06+SOC single point with band energies, 3 runs (24 atoms, 16 k-points, light settings): from 93 s (bands at 9 k-points) to 2.0 min (bands at 12 k-points) on 32 vCPUs (AMD EPYC), summing to 5.2 min.", "BoltzTraP2, band interpolation and Boltzmann transport (24 atoms, 14 bands, 186 irreducible k-points): 6 s on 4 vCPUs (AMD EPYC).", "BoltzTraP2, band interpolation and search for valleys (24 atoms, 14 bands, 186 irreducible k-points): 4 s on 4 vCPUs (AMD EPYC).", "Together these used 3.8 vCPU-hours."]}}